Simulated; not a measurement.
{"material": "amorphous Zn₇₁Sn₂₉ oxide", "nominal_atomic_percent": {"O": 56.33, "Sn": 12.66, "Zn": 31.0}, "how_its_cells_were_made": "The learned potential PET-MAD-S 1.6 cooled 6 melts of about 102 atoms (starting temperature 3100 to 3600 K) at 68 to 79 K/ps, with its pressure corrected to DFT's, to 45% of their starting temperature, and then to 300 K in a few ps. VASP, in r²SCAN+rVV10 without spin, then relaxed each glass's atoms and volume at 0 K. Springs kept the hot anions from pairing. So fast a quench leaves more disorder than a real glass has, and the composition may really crystallise or unmix.", "cell": "Number 5 of 6. One cell's values scatter about the glass's.", "atoms_in_the_cell": {"O": 58, "Sn": 13, "Zn": 32}, "structure": {"method": "A learned potential's quench, last relaxed in r²SCAN+rVV10 by our DFT code.", "cubic_cell_side_angstrom": 10.738, "positions_angstrom": {"O": [[8.14, 7.55, 10.73], [5.8, 1.48, 10.04], [3.04, 7.61, 1.35], [8.8, 7.9, 2.56], [1.43, 7.11, 3.56], [4.9, 7.26, 10.16], [7.73, 2.34, 4.49], [1.54, 6.81, 6.67], [6.74, 7.57, 4.67], [8.4, 2.14, 9.8], [3.02, 4.95, 2.33], [6.75, 9.63, 1.26], [10.04, 3.35, 3.54], [5.28, 3.9, 3.73], [9.48, 0.32, 1.59], [0.51, 9.86, 7.47], [2.7, 2.45, 1.45], [10.68, 1.55, 8.55], [10.34, 8.86, 4.74], [3.92, 9.87, 0.04], [2.24, 8.31, 9.34], [9.58, 5.97, 5.51], [7.63, 2.7, 1.58], [5.51, 10.45, 5.61], [6.5, 3.39, 8.46], [5.66, 6.48, 2.04], [7.92, 5.12, 3.12], [8.23, 8.71, 6.58], [10.62, 2.87, 0.72], [3.07, 2.32, 8.85], [7.9, 0.7, 7.37], [0.03, 8.43, 0.72], [6.95, 5.07, 5.71], [1.91, 10.03, 2.25], [3.53, 10.55, 7.88], [4.5, 2.24, 6.48], [10.5, 6.4, 8.66], [8.1, 4.88, 0.19], [5.07, 4.15, 0.26], [9.36, 3.53, 6.64], [9.02, 10.2, 9.79], [4.07, 4.96, 7.46], [2.65, 9.63, 5.21], [5.15, 1.12, 2.44], [4.69, 8.04, 7.15], [2.54, 4.93, 10.49], [7.83, 10.46, 4.05], [4.62, 9.07, 3.22], [7.36, 6.23, 8.29], [10.59, 1.1, 4.91], [2.92, 1.62, 4.1], [1.21, 0.18, 10.36], [4.2, 6.49, 4.79], [2.03, 4.07, 5.14], [10.65, 5.37, 1.49], [6.17, 9.44, 8.9], [1.88, 1.56, 6.6], [1.18, 4.09, 7.85]], "Sn": [[4.01, 5.89, 0.79], [1.91, 9.14, 0.47], [4.16, 8.89, 8.96], [5.93, 5.74, 4.0], [8.44, 8.62, 4.45], [3.62, 0.56, 5.74], [1.77, 0.65, 8.48], [10.09, 1.19, 10.52], [9.24, 3.98, 1.72], [8.62, 4.16, 4.85], [6.82, 3.28, 10.51], [2.85, 3.47, 6.95], [8.83, 9.23, 0.91]], "Zn": [[1.44, 4.1, 1.31], [9.33, 10.06, 7.71], [1.11, 2.52, 4.31], [0.83, 8.02, 8.04], [1.26, 5.41, 9.28], [8.0, 6.69, 6.55], [2.65, 8.63, 3.36], [7.28, 0.32, 9.32], [6.39, 9.27, 6.97], [2.56, 5.62, 4.06], [10.59, 2.03, 6.66], [9.26, 1.12, 3.43], [0.08, 7.13, 2.17], [6.68, 7.6, 9.47], [8.93, 6.09, 9.63], [3.44, 6.6, 6.68], [5.36, 0.28, 0.7], [0.78, 10.19, 5.42], [6.39, 2.53, 3.03], [0.44, 7.21, 5.17], [5.0, 1.94, 8.33], [5.98, 4.98, 7.52], [0.0, 5.23, 6.92], [8.24, 2.62, 7.91], [3.05, 0.75, 2.32], [6.1, 10.3, 3.18], [7.59, 6.49, 1.57], [5.02, 8.42, 1.41], [3.68, 3.2, 3.03], [7.14, 0.9, 5.6], [4.77, 8.43, 5.05], [3.46, 3.06, 10.54]]}}, "density": {"method": "The volume that VASP's r²SCAN+rVV10 gave after the learned potential's quench.", "known_error": "It was 4% from the measured density (root mean square) in 45 oxide glasses and dense films.", "g_per_cm3": 6.12}, "thermal_conductivity": {"method": "Calculated by the harmonic theory of Allen and Feldman, in r²SCAN+rVV10 without spin, by our plane-wave PAW DFT code. That relaxed the cell's atoms again at its volume, to 0.003 eV/Å, and found its force constants by perturbation theory, at 500 eV and Γ. They were interpolated to 4×4×4 wavevectors, with the long-ranged forces of the Born charges. A mode's diffusivity sums its couplings to the others by the heat flux, and we gave that sum's delta function a Gaussian's standard deviation of 0.96 meV, which is four spacings of the lower half of the modes. The modes have Bose–Einstein statistics, and the structure is frozen at every temperature. Anharmonicity, the long free paths of sound waves, any electrons' heat and a film's interfaces are left out.", "known_error": "It usually reads low, and it failed its check on films. For about 55 bulk oxide glasses at room temperature, it gave a median 0.8 of the measured value, and 0.65 to 1.1 for eight in ten. About a quarter of those were measured as diffusivities, which we multiplied by our own heat capacities. For 19 oxide and nitride films the median was 0.8 too, but that range was 0.5 to 1.6, and it predicted the changes between one laboratory's films no better than assuming none. In–Zn and In–Ga–Zn oxides read 0.45 to 0.75, and no oxide of Hf or Zr could be checked. Other temperatures are nearly unchecked, and the cold values can be much lower still, as Si₃N₄'s was at 100 K.", "cautions": ["Some of these results are doubtful; see the notes after them."], "at_300_k_w_per_m_k": 0.843, "along_x_y_and_z_at_300_k_w_per_m_k": [0.863, 0.847, 0.818], "by_temperature_w_per_m_k": {"100 K": 0.486, "150 K": 0.631, "200 K": 0.729, "250 K": 0.796, "300 K": 0.843, "400 K": 0.898, "500 K": 0.928, "600 K": 0.946}, "notes_on_the_results": {"cautions": ["In this cell, the Bragg reflections are near or over our limit for a glass, so there may be some crystalline order."]}}, "dielectric_response": {"method": "Perturbation theory in r²SCAN+rVV10 by our DFT code, on a shifted 2×2×2 mesh, with the ions' part from the harmonic modes at Γ. One soft mode can dominate that part in a cell.", "known_error": "These weren't themselves checked against measurements. In 356 oxide cells both constants were a median 2% above those of a method in VASP, whose static constant erred by about 25% against measured oxides. That one was 1.6 to 1.8 times too high for five of nine films with much La or Zr, and only 0.4 to 0.6 of the four highest measured constants, those of Nb₂O₅, SrTa₂O₆, LaLuO₃ and a bismuth borate.", "electronic_dielectric_constant": 4.29, "static_dielectric_constant": 14.5, "mean_born_charges_e": {"O": -2.09, "Sn": 4.03, "Zn": 2.15}}, "run_times": ["r²SCAN+rVV10 relaxation, perturbation theory with a field and Allen–Feldman sums in our DFT code (103 atoms): 750 s on 16 vCPUs (AMD EPYC)."]}